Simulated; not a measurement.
{"formula": "Au2InGa3", "space_group": "P-1", "property": "electric field gradients and quadrupole couplings", "method": {"name": "r²SCAN", "program": "dft", "known_error": "These runs use's own PAW data, which differ from the ground state's."}, "notes": ["The gradients are for atoms at rest. Vzz is the tensor's principal value of largest size. A coupling is the size of eQVzz/h, for the isotope's tabulated quadrupole moment Q (Stone, IAEA, INDC(NDS)-0833, 2021). A site's number counts its element's sites in the structure's order.", "Spin–orbit coupling is left out, which can move the gradients at and beside Au and In. In our tests it moved some heavy elements' by next to nothing, and Bi's in Bi₂Se₃ by over half."], "caution": "Some of these results are doubtful; see the notes after them.", "structure": {"cell": {"a": 3.912, "b": 8.271, "c": 8.328, "alpha": 61.37, "beta": 80.84, "gamma": 89.52}, "sites": [["Au", "2i", 0.0015, 0.308, -0.0046], ["Au", "2i", 0.3288, 0.7823, 0.4465], ["In", "2i", 0.3988, 0.3745, 0.2204], ["Ga", "2i", 0.1451, 0.9685, 0.6571], ["Ga", "2i", 0.1662, 0.3983, 0.6352], ["Ga", "2i", 0.4522, 0.8333, 0.1022]], "relaxed_in": "r²SCAN", "starting_structure": "a calculated one from the Alexandria database"}, "values": {"sites": {"Au1": {"Vzz_1e21_V_per_m2": -9.16, "asymmetry": 0.53, "Vzz_axis": "towards a neighbouring Ga", "isotope": "197Au", "quadrupole_coupling_size_MHz": 121, "highest_NQR_line_MHz": 63.3}, "Au2": {"Vzz_1e21_V_per_m2": -12.0, "asymmetry": 0.7, "Vzz_axis": "at 61° to its shortest bond (to Ga)", "isotope": "197Au", "quadrupole_coupling_size_MHz": 159, "highest_NQR_line_MHz": 85.6}, "In": {"Vzz_1e21_V_per_m2": -11.9, "asymmetry": 0.36, "isotope": "115In", "quadrupole_coupling_size_MHz": 223, "highest_NQR_line_MHz": 36.8}, "Ga1": {"Vzz_1e21_V_per_m2": -3.46, "asymmetry": 0.55, "isotope": "69Ga", "quadrupole_coupling_size_MHz": 14.3, "highest_NQR_line_MHz": 7.51}, "Ga2": {"Vzz_1e21_V_per_m2": 3.56, "asymmetry": 1.0, "isotope": "69Ga", "quadrupole_coupling_size_MHz": 14.7, "highest_NQR_line_MHz": 8.5}, "Ga3": {"Vzz_1e21_V_per_m2": -4.59, "asymmetry": 0.51, "isotope": "69Ga", "quadrupole_coupling_size_MHz": 19.0, "highest_NQR_line_MHz": 9.9}}}, "ground_state": {"method": "r²SCAN", "program": "dft", "energy_above_hull_meV_per_atom": 101, "magnetic_order": "none"}, "notes_on_the_results": {"notes": ["At Au1, a coarser mesh of k-points changes the gradient by 6%.", "By Löwdin's projections in the DFT code, Au1's d orbitals hold 9.57 electrons, and dxy + dx²−y² − (dxz + dyz)/2 − dz² is +0.04, with z along the axis of Vzz; Au2's d orbitals hold 9.53 electrons, and dxy + dx²−y² − (dxz + dyz)/2 − dz² is +0.03, with z along the axis of Vzz. These counts move charge from anions to cations, so they compare only between sites with like neighbours, and to about 0.03 electron. A positive imbalance makes Vzz more positive, but uneven p orbitals, which aren't counted, often outweigh it.", "The gradient at Au1 and Au2 is less sure than the known error says. Those of linear gold(I) were 11 to 38% too small, and those of square-planar gold(III) up to 1.9 mm/s off, most of all where the measured one is near zero.", "At In, Ga1, Ga2 and Ga3, a coarser mesh of k-points may change the gradient by up to a quarter, or by 0.04 × 10²¹ V/m² where it is small.", "Where the asymmetry is near 1, Vzz's sign and axis say little.", "The remaining notes are on the crystal's structure and ground state.", "Another structure of this formula, one from OQMD in space group P-4m2, lies 77 meV per atom below the crystal."]}, "run_times": {"this_property": ["r²SCAN single point with electric field gradients (12 atoms, 896 k-points): 55 s on 16 vCPUs (Intel Xeon).", "r²SCAN single point with electric field gradients on a coarser k-mesh as a check (12 atoms, 396 k-points): 1.8 min on 4 vCPUs (Intel Xeon).", "r²SCAN single point (12 atoms, 396 k-points): 66 s on 16 vCPUs (Intel Xeon).", "Together these used 39 vCPU-minutes."]}}